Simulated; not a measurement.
{"formula": "Ca2PdGa3", "space_group": "Fmmm", "property": "optical response and colour of a metal", "method": {"name": "r²SCAN", "program": "dft", "known_error": "In our tests on 21 metals, its reflectance near 633 nm missed the measured one by 4 percentage points in the median, but by 19 to 28 in copper, TiN and AuAl₂, and in an earlier test by 38 in VN."}, "notes": ["The spectrum is that of independent particles, without local fields or spin–orbit coupling. The free electrons' damping isn't calculated, but taken as 0.1 eV. The transitions between bands are smeared by 0.1 eV, and their lifetimes, which would smooth peaks and dips, are left out.", "A reflectance is a flat surface's at normal incidence, and the colour is that of its mirror reflection in daylight. They and ε are means over polarisations. The film is free-standing and has that mean ε, and the sunlight is AM1.5G. The sphere is far smaller than the wavelength, and a value for a range is a mean over photon energy.", "The lowest plasmon is taken as the first energy at which ε₁ rises through zero with an ε₂ under 2, or under 5 if that zero is sharp. The strongest peak of energy loss can lie far higher. Over 8 eV ε₁ often grazes zero, so the plasmon can be many eV wide, and another zero could have counted. Its energy hasn't been tested against measurement."], "structure": {"cell": {"a": 7.269, "b": 8.979, "c": 15.522}, "sites": [["Ca", "8f", 0.25, 0.25, 0.25], ["Ca", "8g", 0.2475, 0, 0], ["Pd", "8i", 0, 0, 0.1666], ["Ga", "8i", 0, 0, 0.3302], ["Ga", "16m", 0, 0.2459, 0.0847]], "relaxed_in": "r²SCAN", "starting_structure": "a calculated one from the Alexandria database"}, "values": {"unscreened_plasma_energy_of_free_electrons_eV": 5.06, "least_unscreened_plasma_energy_over_polarisations_eV": 4.4, "polarisation_of_plasmon_and_onset": "along a", "lowest_plasmon_eV": 12.15, "interband_onset_eV": null, "reflectance_percent": {"450 nm": 53, "550 nm": 55, "633 nm": 52, "650 nm": 55}, "permittivity_at_633_nm": {"ε1": -5.6, "ε2": 12}, "interband_ε2": {"0.5 eV": 38, "0.75 eV": 25, "1 eV": 25, "1.25 eV": 22, "1.5 eV": 16, "2 eV": 12, "3 eV": 6.5, "5 eV": 5.9}, "plasmonic_quality_−ε1/ε2_at_633_nm": 0.45, "colour_CIELAB": {"L*": 79, "a*": -2, "b*": 2, "C*": 3}, "sunlight_absorbed_by_an_opaque_piece_percent": 35, "daylight_through_a_10_nm_film_percent": 35, "width_of_hyperbolic_range_eV": 0.0, "absorption_of_a_small_sphere_in_water_um2_per_um3": {"400 to 700 nm": 27, "700 to 1350 nm": 5.6}, "mean_interband_ε2_from_800_to_2500_nm": 24}, "ground_state": {"method": "r²SCAN", "program": "dft", "energy_above_hull_meV_per_atom": 56, "magnetic_order": "none"}, "notes_on_the_results": {"notes": ["The free electrons' plasma energy is 5.06 eV (6.1 along a, 4.5 along b and 4.4 along c). The plasmon is given for light polarised along a, where the crystal conducts best. That polarisation's ε₁ first rises through zero at 1.98 eV, but with an ε₂ of 5.3 that is too damped to count as a plasmon. The lowest zero that is sharp, or has little loss, is the plasmon at 12.15 eV.", "Up to 8 eV, the mean ε₂ of the transitions between bands has a local peak of 8.9 at 3.6 eV. For light polarised along a, the ε₂ of the transitions between bands is already over 1 at 0.3 eV, the lowest energy that is looked at, so no onset is given. A clear window, in which it stays under 1 just above the plasmon, is looked for only where the plasmon lies under 5 eV.", "At 633 nm, by axis, ε is −0.34 + 4.9i along a, −7.0 + 15i along b and −9.5 + 17i along c. Depending on the polarisation, it reflects 32% along a, 60% along b and 64% along c, a contrast of 32 points.", "Between 0.5 and 5 eV, a small sphere of it in water absorbs with its most prominent peak at 1.84 eV, where its cross-section for each volume is 26 μm² per μm³ and ε is −3.6 + 3.4i for the polarisation that absorbs most. By 5 eV that cross-section has risen further, to 69. The sphere's plasmon needs ε₁ near −3.5 and a small ε₂.", "From 4.39 eV to 6.12 eV, ε₁ is negative for one polarisation and positive for another, and that is the widest of several such stretches. But to count as hyperbolic it has to be larger in size than ε₂ in both, and no such range is 0.05 eV wide. Within that stretch it comes nearest at 5.20 eV, where ε is 1.3 + 3.9i along a, −3.4 + 6.1i along b and −3.8 + 5.2i along c.", "The remaining notes are on the crystal's structure and ground state.", "The crystal lies 56 meV per atom above another structure of this formula, one from Alexandria in space group Cm."]}, "run_times": {"this_property": ["r²SCAN single point with independent-particle optics (12 atoms, 256 k-points, 182 bands, k·p interpolation between the k-points): 6.6 min on 4 vCPUs (Intel Xeon)."]}}